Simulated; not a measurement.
{"material": "ScCu₂Ga on InAlP₂(001)", "family": "metallic compounds on III–V and II–VI semiconductors", "design": {"semiconductor": "InAlP2", "face": "(001)", "contact": "ScCu2Ga"}, "name": "ScCu₂Ga on InAlP₂(001)", "semiconductor": "InAlP2", "semiconductor_face": "(001)", "contact": "ScCu2Ga", "contact_structure": "relaxed from COD 1524876", "contact_space_group": "Fm-3m", "spin": "none, so any magnetic order is left out", "terminating_element": null, "segregated_element": null, "method": "Periodic cells of alternating semiconductor and contact, each with two interfaces and its own orientation of the contact, which takes the strain. The learned potential PET-MAD chose each cell's endings and arrangement. Our DFT code then relaxed all but the semiconductor's middle in r²SCAN (PAW, 480 eV). A barrier joins r²SCAN's Fermi level to the bulk's HSE06 band edges through the electrostatic potential in that middle, with spin–orbit coupling in the valence edge. It and the interface energy are means of the cell's two interfaces. The interface energy is against the bulk semiconductor and the strained contact, whose strain energy is the learned potential's, at the chemical potentials given, which are in the middle of any range that is left free, and against the pure element for any added atoms. That with no reservoir has each cell at the potentials that favour it least, of those that the two crystals allow with the difference between the two mixed elements held as given. A relaxation has settled once its forces are under 0.12 eV/Å and the next step promises under 0.03 eV, or once they are under 0.35 eV/Å and two steps have gained under 0.03 eV.", "check_against_measurements": {"summary": "This method failed its comparison with measurements on such contacts. Against 47 published barriers of cleanly laid contacts on III–V crystals, nearly all pure metals and two on an antimony-covered face, it was 0.30 eV off (root mean square), and 0.19 eV too low on average. The difference between two contacts on one crystal was 0.22 eV off, which is worse than the 0.17 eV of predicting none, though the difference between two semiconductors under one metal did beat that. These compounds, the ordered alloys and interface energies are unchecked. So these values are this method's, and aren't known to be a real contact's.", "properties": {}}, "notes": ["every interface is clean and at 0 K; the search lets the outer 3 to 4 Å of each crystal mix, which for a reactive metal can take up most or all of the contact, as that may be only 11 Å thick", "the search is short and can miss the lowest arrangement, and the barriers have no image lowering or band bending", "the k-mesh is shifted to leave out the zone's centre, so states at a band's very edge aren't sampled; a negative barrier means that the Fermi level lies in the band, and its size is rough", "VASP supplied the band edges' small steps from the k-mesh to the true extrema, and the spin–orbit shift", "the two mixed elements' chemical potentials differ as the energies of formation of InP and AlP do, or as nearly as the contact allows", "InAlP₂ is an ordered crystal, which stands for the alloy with equal parts"], "caution": "Some of these results are doubtful; see the notes after them.", "electron_barrier_eV": 0.96, "hole_barrier_eV": 1.27, "hse06_band_gap_eV": 2.23, "interface_energy_J_per_m2": 0.03, "interface_energy_with_no_reservoir_J_per_m2": 0.66, "values_are": "means over the cells", "cells_without_a_result": 0, "barrier_standard_error_eV": 0.1, "barrier_standard_error_is": "from the 0.14 eV by which such a contact's cells usually scatter", "chemical_potentials_against_the_elements_eV": {"In": -0.36, "Al": -1.1, "P": -0.36, "Sc": -0.55, "Cu": -0.27, "Ga": -0.55}, "cells": [{"contact_face": "(311)", "contact_strains_percent": [6.8, -3.4], "area_angstrom2": 96.6, "formula": "Al23Cu42Ga21In24P54Sc27", "electron_barrier_eV": 0.89, "hole_barrier_eV": 1.35, "interface_energy_J_per_m2": -0.16, "rough_electron_barriers_at_the_semiconductors_upper_and_lower_faces_from_the_field_in_its_middle_eV": [0.82, 0.95], "k_mesh": [4, 2, 1], "largest_force_eV_per_angstrom": 0.074, "relaxation_settled": true, "thickest_mixed_layer_angstrom": 2.9, "contact_atoms": 90, "contact_atoms_over_3.6_angstrom_from_the_semiconductors": 54, "structure_from_the_learned_potential": {"lattice_angstrom": [[-8.024, 0.0, 0.0], [-4.012, -12.035, 0.0], [-2.46, 3.692, 38.359]], "species": ["Cu", "Cu", "Ga", "Ga", "Ga", "Cu", "Cu", "Cu", "Sc", "Cu", "Cu", "Sc", "Cu", "Cu", "Ga", "Ga", "Ga", "Cu", "Sc", "P", "Sc", "Sc", "P", "Sc", "P", "Cu", "P", "Sc", "P", "P", "Cu", "Sc", "In", "In", "In", "In", "In", "In", "P", "P", "P", "P", "P", "P", "Al", "Al", "Al", "Al", "Al", "Al", "P", "P", "P", "P", "P", "P", "In", "In", "In", "In", "In", "In", "P", "P", "P", "P", "P", "P", "Al", "Al", "Al", "Al", "Al", "Al", "P", "P", "P", "P", "P", "P", "In", "In", "In", "In", "In", "In", "P", "P", "P", "P", "P", "P", "Al", "Al", "Al", "Al", "Al", "Al", "P", "P", "P", "P", "P", "P", "In", "In", "In", "In", "In", "In", "P", "P", "P", "P", "P", "P", "Al", "Al", "Al", "Al", "Sc", "Al", "P", "P", "P", "P", "P", "Sc", "P", "Sc", "Cu", "Cu", "Sc", "Cu", "Ga", "Ga", "Ga", "Cu", "Cu", "Cu", "Sc", "Sc", "Sc", "Cu", "Cu", "Cu", "Ga", "Ga", "Ga", "Cu", "Cu", "Cu", "Sc", "Sc", "Sc", "Cu", "Cu", "Cu", "Ga", "Ga", "Ga", "Cu", "Cu", "Cu", "Sc", "Sc", "Sc", "Cu", "Cu", "Cu", "Ga", "Ga", "Ga", "Cu", "Cu", "Cu", "Sc", "Sc", "Sc", "Cu", "Cu", "Cu", "Ga", "Ga", "Ga", "Cu", "Cu", "Cu", "Sc", "Sc", "Sc"], "cartesian_positions_angstrom": [[-9.08, -8.73, -16.503], [-2.618, -4.42, -16.073], [-3.66, -9.472, -15.957], [-6.596, -1.493, -15.916], [-4.951, -5.511, -15.71], [-3.668, -1.794, -15.705], [-7.404, -6.196, -15.54], [-1.16, -2.217, -15.202], [-8.84, -11.174, -15.3], [-5.948, -10.185, -14.825], [-11.884, -11.686, -14.803], [-10.142, -7.043, -14.66], [-5.002, -7.788, -14.637], [-6.442, -3.618, -14.512], [-7.583, -8.513, -14.48], [-8.841, -4.531, -14.261], [-2.47, -0.416, -13.979], [-5.059, -1.453, -13.644], [-3.533, -3.901, -13.439], [-10.306, -11.529, -13.145], [-6.398, -5.967, -12.962], [-7.932, -1.658, -12.825], [-3.926, -6.903, -12.734], [-4.215, -9.805, -12.717], [-8.235, -7.743, -12.372], [-9.596, -5.812, -12.209], [-5.818, -3.231, -12.216], [-8.191, -10.363, -12.187], [-1.569, -3.566, -11.67], [-5.883, -11.732, -11.581], [-10.35, -8.129, -11.613], [-7.523, -4.055, -10.239], [-5.865, -6.607, -10.106], [-5.913, -1.096, -10.057], [-2.031, -1.717, -9.858], [-10.198, -10.015, -9.848], [-5.968, -9.508, -9.755], [-10.082, -6.427, -9.685], [-7.923, -2.076, -8.395], [-4.066, -1.957, -8.387], [-8.063, -10.005, -8.346], [-7.943, -5.94, -8.318], [-4.093, -6.05, -8.257], [-4.059, -10.094, -8.175], [-4.048, -3.997, -7.062], [-7.993, -12.014, -7.028], [-8.006, -7.995, -7.023], [-7.993, -0.075, -6.972], [-8.046, -4.012, -6.94], [-4.001, -8.029, -6.934], [-9.996, -8.014, -5.693], [-2.056, -3.998, -5.718], [-6.028, -8.025, -5.688], [-6.016, -3.995, -5.699], [-9.993, -12.048, -5.705], [-6.002, -12.059, -5.709], [-10.03, -10.03, -4.14], [-2.006, -6.018, -4.14], [-6.018, -10.03, -4.14], [-6.018, -6.018, -4.14], [-6.018, -2.006, -4.14], [-2.006, -2.006, -4.14], [-8.024, -10.03, -2.588], [-8.024, -6.018, -2.588], [-4.012, -10.03, -2.588], [-4.012, -6.018, -2.588], [-4.012, -2.006, -2.588], [-8.024, -2.006, -2.588], [-8.024, -8.024, -1.294], [-8.024, -4.012, -1.294], [-4.012, -8.024, -1.294], [-4.012, -4.012, -1.294], [-8.024, -12.035, -1.294], [0.0, 0.0, -1.294], [-10.03, -8.024, 0.0], [-2.006, -4.012, 0.0], [-6.018, -8.024, 0.0], [-6.018, -4.012, 0.0], [-10.03, -12.035, 0.0], [-6.018, -12.035, 0.0], [-10.03, -10.03, 1.552], [-2.006, -6.018, 1.552], [-6.018, -10.03, 1.552], [-6.018, -6.018, 1.552], [-6.018, -2.006, 1.552], [-2.006, -2.006, 1.552], [-8.024, -10.03, 3.104], [-8.024, -6.018, 3.104], [-4.012, -10.03, 3.104], [-4.012, -6.018, 3.104], [-4.012, -2.006, 3.104], [-8.024, -2.006, 3.104], [-8.024, -8.024, 4.398], [-8.024, -4.012, 4.398], [-4.012, -8.024, 4.398], [-4.012, -4.012, 4.398], [-8.024, -12.035, 4.398], [0.0, 0.0, 4.398], [-10.047, -8.067, 5.721], [-2.009, -4.041, 5.684], [-6.002, -8.025, 5.71], [-6.011, -4.023, 5.702], [-10.031, -12.028, 5.697], [-6.018, -12.023, 5.695], [-2.096, -2.023, 7.188], [-5.933, -2.002, 7.221], [-10.038, -6.045, 7.236], [-5.973, -6.023, 7.258], [-5.994, -10.024, 7.27], [-10.132, -10.063, 7.312], [-8.04, -2.042, 8.639], [-8.046, -10.091, 8.734], [-8.011, -6.078, 8.774], [-3.977, -5.803, 8.828], [-3.996, -1.974, 8.859], [-4.075, -9.97, 8.941], [-0.119, -0.078, 9.904], [-8.002, -4.002, 9.903], [-7.994, -8.156, 9.964], [-3.957, -3.883, 10.275], [-7.99, -12.003, 10.452], [-3.954, -7.074, 10.754], [-6.3, -0.027, 11.408], [-6.16, -4.045, 11.424], [-1.768, -4.044, 11.454], [-6.13, -8.089, 11.489], [-9.875, -8.03, 11.525], [-3.821, -9.838, 11.731], [-1.745, -0.078, 11.773], [-8.057, -6.088, 12.062], [-2.674, -2.156, 12.35], [-5.254, -5.93, 12.482], [-7.725, -1.936, 12.511], [-6.509, -10.094, 12.715], [-4.7, -2.832, 13.583], [-3.409, -7.081, 13.502], [-10.345, -11.235, 13.677], [-6.731, -4.236, 13.699], [-6.254, -7.878, 13.814], [-4.857, -11.701, 13.92], [-9.001, -8.71, 14.018], [-1.932, -4.345, 14.104], [-3.606, -0.316, 14.063], [-3.841, -9.339, 14.45], [-4.448, -5.091, 14.682], [-6.275, -1.364, 14.85], [-7.634, -6.062, 15.052], [-0.804, -1.974, 15.204], [-6.265, -9.992, 15.274], [-10.147, -6.672, 15.553], [-3.368, -2.638, 15.76], [-8.948, -10.775, 15.786], [-4.871, -7.407, 16.083], [-6.039, -3.598, 16.205], [-11.621, -11.458, 16.202], [-8.729, -4.155, 16.543], [-2.216, -0.245, 16.381], [-7.604, -8.184, 16.418], [-4.838, -0.943, 16.996], [-10.263, -8.913, 16.862], [-3.413, -4.915, 16.985], [-4.806, -9.603, 17.627], [-6.493, -5.815, 17.462], [-7.453, -1.73, 17.421], [-7.446, -10.473, 17.924], [-8.966, -6.364, 17.933], [-1.996, -2.36, 18.04], [-3.467, -7.273, 18.334], [-4.585, -3.022, 18.412], [-10.059, -11.069, 18.321], [-7.441, -3.842, 18.891], [-4.78, -11.882, 18.889], [-6.268, -7.929, 18.74], [-3.666, -0.689, 19.293], [-9.01, -8.699, 19.117], [-2.43, -4.612, 19.33], [-6.198, -1.305, 19.793], [-3.424, -9.431, 19.991], [-4.906, -5.383, 19.621], [-6.137, -9.984, 20.154], [-7.362, -6.167, 20.077], [-0.674, -2.005, 20.382], [-10.242, -6.839, 20.51], [-3.549, -2.755, 20.779], [-8.811, -10.844, 20.606], [-6.064, -3.539, 21.325], [-11.59, -11.719, 21.499], [-5.232, -7.675, 21.091], [-8.788, -4.468, 21.413], [-2.285, -0.228, 21.501], [-7.926, -8.312, 21.535]]}, "structure_relaxed_in_r2scan": {"lattice_angstrom": [[-8.024, 0.0, 0.0], [-4.012, -12.035, 0.0], [-2.46, 3.707, 38.339]], "species": ["Cu", "Cu", "Ga", "Ga", "Ga", "Cu", "Cu", "Cu", "Sc", "Cu", "Cu", "Sc", "Cu", "Cu", "Ga", "Ga", "Ga", "Cu", "Sc", "P", "Sc", "Sc", "P", "Sc", "P", "Cu", "P", "Sc", "P", "P", "Cu", "Sc", "In", "In", "In", "In", "In", "In", "P", "P", "P", "P", "P", "P", "Al", "Al", "Al", "Al", "Al", "Al", "P", "P", "P", "P", "P", "P", "In", "In", "In", "In", "In", "In", "P", "P", "P", "P", "P", "P", "Al", "Al", "Al", "Al", "Al", "Al", "P", "P", "P", "P", "P", "P", "In", "In", "In", "In", "In", "In", "P", "P", "P", "P", "P", "P", "Al", "Al", "Al", "Al", "Al", "Al", "P", "P", "P", "P", "P", "P", "In", "In", "In", "In", "In", "In", "P", "P", "P", "P", "P", "P", "Al", "Al", "Al", "Al", "Sc", "Al", "P", "P", "P", "P", "P", "Sc", "P", "Sc", "Cu", "Cu", "Sc", "Cu", "Ga", "Ga", "Ga", "Cu", "Cu", "Cu", "Sc", "Sc", "Sc", "Cu", "Cu", "Cu", "Ga", "Ga", "Ga", "Cu", "Cu", "Cu", "Sc", "Sc", "Sc", "Cu", "Cu", "Cu", "Ga", "Ga", "Ga", "Cu", "Cu", "Cu", "Sc", "Sc", "Sc", "Cu", "Cu", "Cu", "Ga", "Ga", "Ga", "Cu", "Cu", "Cu", "Sc", "Sc", "Sc", "Cu", "Cu", "Cu", "Ga", "Ga", "Ga", "Cu", "Cu", "Cu", "Sc", "Sc", "Sc"], "cartesian_positions_angstrom": [[-9.077, -8.722, -16.475], [-2.656, -4.404, -16.044], [-3.691, -9.482, -15.939], [-6.596, -1.504, -15.907], [-4.959, -5.52, -15.683], [-3.686, -1.861, -15.649], [-7.413, -6.198, -15.539], [-1.15, -2.2, -15.171], [-8.866, -11.165, -15.287], [-5.962, -10.223, -14.82], [-11.886, -11.691, -14.8], [-10.138, -7.065, -14.622], [-5.005, -7.809, -14.604], [-6.428, -3.628, -14.514], [-7.574, -8.529, -14.459], [-8.856, -4.54, -14.267], [-2.516, -0.433, -13.97], [-5.082, -1.461, -13.607], [-3.562, -4.014, -13.4], [-10.329, -11.59, -13.142], [-6.428, -5.951, -12.96], [-7.978, -1.65, -12.795], [-3.975, -6.922, -12.702], [-4.189, -9.815, -12.725], [-8.243, -7.753, -12.36], [-9.516, -5.784, -12.203], [-5.839, -3.264, -12.234], [-8.27, -10.375, -12.149], [-1.573, -3.601, -11.641], [-5.904, -11.787, -11.607], [-10.357, -8.103, -11.605], [-7.48, -4.051, -10.251], [-5.838, -6.654, -10.158], [-5.855, -1.019, -10.098], [-2.023, -1.735, -9.848], [-10.206, -9.955, -9.817], [-5.964, -9.534, -9.795], [-10.069, -6.424, -9.667], [-7.894, -2.039, -8.425], [-4.065, -1.961, -8.39], [-8.046, -10.003, -8.342], [-7.92, -5.931, -8.336], [-4.11, -6.031, -8.278], [-4.066, -10.078, -8.165], [-4.046, -3.989, -7.065], [-7.989, -12.016, -7.033], [-7.995, -7.994, -7.033], [-7.985, -0.061, -6.972], [-8.041, -3.997, -6.958], [-4.005, -8.014, -6.947], [-9.994, -8.014, -5.698], [-2.048, -3.998, -5.716], [-6.025, -8.018, -5.679], [-6.02, -3.993, -5.695], [-9.988, -12.044, -5.694], [-5.998, -12.057, -5.701], [-10.03, -10.03, -4.14], [-2.006, -6.018, -4.14], [-6.018, -10.03, -4.14], [-6.018, -6.018, -4.14], [-6.018, -2.006, -4.14], [-2.006, -2.006, -4.14], [-8.024, -10.03, -2.588], [-8.024, -6.018, -2.588], [-4.012, -10.03, -2.588], [-4.012, -6.018, -2.588], [-4.012, -2.006, -2.588], [-8.024, -2.006, -2.588], [-8.024, -8.024, -1.294], [-8.024, -4.012, -1.294], [-4.012, -8.024, -1.294], [-4.012, -4.012, -1.294], [-8.024, -12.035, -1.294], [0.0, 0.0, -1.294], [-10.03, -8.024, 0.0], [-2.006, -4.012, 0.0], [-6.018, -8.024, 0.0], [-6.018, -4.012, 0.0], [-10.03, -12.035, 0.0], [-6.018, -12.035, 0.0], [-10.03, -10.03, 1.552], [-2.006, -6.018, 1.552], [-6.018, -10.03, 1.552], [-6.018, -6.018, 1.552], [-6.018, -2.006, 1.552], [-2.006, -2.006, 1.552], [-8.024, -10.03, 3.104], [-8.024, -6.018, 3.104], [-4.012, -10.03, 3.104], [-4.012, -6.018, 3.104], [-4.012, -2.006, 3.104], [-8.024, -2.006, 3.104], [-8.024, -8.024, 4.398], [-8.024, -4.012, 4.398], [-4.012, -8.024, 4.398], [-4.012, -4.012, 4.398], [-8.024, -12.035, 4.398], [0.0, 0.0, 4.398], [-10.044, -8.061, 5.72], [-2.01, -4.045, 5.686], [-6.006, -8.019, 5.708], [-6.008, -4.023, 5.706], [-10.029, -12.026, 5.695], [-6.021, -12.028, 5.69], [-2.098, -2.025, 7.199], [-5.931, -1.997, 7.234], [-10.026, -6.049, 7.256], [-5.968, -6.024, 7.28], [-5.99, -10.027, 7.264], [-10.133, -10.064, 7.317], [-8.042, -2.055, 8.64], [-8.038, -10.111, 8.727], [-8.003, -6.085, 8.798], [-3.965, -5.794, 8.833], [-3.996, -1.954, 8.877], [-4.081, -10.005, 8.918], [-0.143, -0.096, 9.896], [-8.002, -3.998, 9.911], [-7.964, -8.186, 9.967], [-3.967, -3.873, 10.281], [-7.974, -11.984, 10.504], [-3.907, -7.023, 10.793], [-6.31, -0.015, 11.384], [-6.159, -4.056, 11.42], [-1.774, -4.038, 11.456], [-6.092, -8.106, 11.496], [-9.858, -8.058, 11.483], [-3.837, -9.843, 11.696], [-1.73, -0.077, 11.788], [-8.064, -6.091, 12.032], [-2.696, -2.14, 12.309], [-5.249, -5.93, 12.49], [-7.728, -1.933, 12.506], [-6.508, -10.098, 12.716], [-4.685, -2.824, 13.594], [-3.392, -7.041, 13.51], [-10.334, -11.255, 13.64], [-6.715, -4.25, 13.676], [-6.322, -7.871, 13.802], [-4.849, -11.698, 13.913], [-9.037, -8.72, 13.98], [-1.906, -4.33, 14.095], [-3.567, -0.335, 14.098], [-3.849, -9.328, 14.388], [-4.442, -5.071, 14.696], [-6.264, -1.347, 14.843], [-7.65, -6.049, 15.067], [-0.812, -1.963, 15.214], [-6.24, -9.98, 15.269], [-10.152, -6.638, 15.555], [-3.39, -2.662, 15.775], [-8.934, -10.766, 15.765], [-4.871, -7.424, 16.08], [-6.068, -3.568, 16.188], [-11.59, -11.437, 16.177], [-8.776, -4.162, 16.552], [-2.176, -0.216, 16.383], [-7.621, -8.193, 16.366], [-4.824, -0.937, 16.98], [-10.239, -8.893, 16.824], [-3.424, -4.924, 17.005], [-4.802, -9.625, 17.644], [-6.476, -5.798, 17.46], [-7.473, -1.716, 17.417], [-7.456, -10.457, 17.913], [-8.939, -6.384, 17.931], [-2.01, -2.334, 18.045], [-3.449, -7.282, 18.314], [-4.559, -3.015, 18.393], [-10.057, -11.051, 18.316], [-7.462, -3.836, 18.882], [-4.778, -11.879, 18.891], [-6.256, -7.927, 18.734], [-3.689, -0.676, 19.298], [-9.026, -8.715, 19.121], [-2.421, -4.623, 19.318], [-6.187, -1.314, 19.785], [-3.425, -9.4, 20.003], [-4.894, -5.383, 19.648], [-6.114, -9.972, 20.134], [-7.343, -6.15, 20.077], [-0.669, -1.987, 20.389], [-10.203, -6.825, 20.512], [-3.561, -2.756, 20.776], [-8.841, -10.845, 20.614], [-6.075, -3.532, 21.335], [-11.618, -11.718, 21.479], [-5.255, -7.678, 21.104], [-8.783, -4.446, 21.421], [-2.314, -0.212, 21.503], [-7.9, -8.318, 21.518]]}}, {"contact_face": "(100)", "contact_strains_percent": [3.5, 3.5], "area_angstrom2": 80.5, "formula": "Al20Cu33Ga20In19P45Sc21", "electron_barrier_eV": 1.03, "hole_barrier_eV": 1.2, "interface_energy_J_per_m2": 0.21, "k_mesh": [4, 4, 1], "largest_force_eV_per_angstrom": 0.062, "relaxation_settled": true, "thickest_mixed_layer_angstrom": 1.9, "contact_atoms": 74, "contact_atoms_over_3.6_angstrom_from_the_semiconductors": 48, "structure_from_the_learned_potential": {"lattice_angstrom": [[4.012, 8.024, 0.0], [-8.024, 4.012, 0.0], [2.073, 1.907, 38.296]], "species": ["Ga", "Sc", "Sc", "Sc", "Ga", "Ga", "Ga", "Sc", "Cu", "Cu", "Cu", "Cu", "Cu", "Cu", "Cu", "Cu", "Ga", "Ga", "Ga", "Ga", "Sc", "Sc", "Sc", "Sc", "P", "P", "P", "P", "P", "In", "Sc", "In", "In", "In", "P", "P", "P", "P", "P", "Al", "Al", "Al", "Al", "Al", "P", "P", "P", "P", "P", "In", "In", "In", "In", "In", "P", "P", "P", "P", "P", "Al", "Al", "Al", "Al", "Al", "P", "P", "P", "P", "P", "In", "In", "In", "In", "In", "P", "P", "P", "P", "P", "Al", "Al", "Al", "Al", "Al", "P", "P", "P", "P", "P", "In", "In", "In", "In", "In", "P", "P", "P", "P", "P", "Al", "Al", "Al", "Al", "Al", "P", "P", "P", "P", "P", "Cu", "Sc", "Sc", "Sc", "Ga", "Sc", "Ga", "Ga", "Ga", "Cu", "Cu", "Cu", "Cu", "Cu", "Cu", "Cu", "Cu", "Ga", "Ga", "Sc", "Sc", "Sc", "Sc", "Ga", "Ga", "Cu", "Cu", "Cu", "Cu", "Cu", "Cu", "Cu", "Cu", "Sc", "Ga", "Sc", "Ga", "Sc", "Ga", "Sc", "Ga", "Cu", "Cu", "Cu", "Cu", "Cu", "Cu", "Cu", "Cu"], "cartesian_positions_angstrom": [[0.148, 6.158, -16.099], [1.21, 3.096, -16.054], [3.113, 7.162, -16.044], [-2.796, 5.173, -16.023], [-5.843, 4.076, -15.98], [-3.837, 8.105, -15.982], [-1.767, 2.096, -15.968], [-0.819, 9.045, -15.936], [-3.75, 3.109, -14.665], [1.975, 5.252, -14.619], [-2.886, 10.115, -14.576], [-0.753, 4.235, -14.569], [-4.877, 6.029, -14.533], [0.252, 1.01, -14.524], [-1.436, 6.894, -14.26], [1.018, 7.791, -14.242], [1.24, 3.106, -13.272], [-2.909, 5.111, -13.172], [3.27, 7.091, -13.135], [-0.932, 9.17, -13.059], [-3.986, 8.155, -13.011], [-1.875, 2.132, -12.946], [-5.679, 3.876, -12.923], [0.134, 5.646, -12.322], [0.354, 1.17, -12.102], [-1.942, 7.236, -11.86], [1.506, 7.869, -11.592], [-5.88, 8.148, -11.23], [-1.849, 4.038, -11.223], [-1.803, 10.641, -10.14], [-6.137, 5.907, -10.11], [-2.038, 1.879, -9.733], [2.089, 6.185, -9.664], [-2.086, 5.977, -9.584], [-3.796, 10.055, -8.391], [0.064, 1.982, -8.308], [-0.084, 10.008, -8.292], [-4.213, 6.005, -8.313], [0.015, 6.042, -8.191], [-4.007, 8.036, -7.05], [-3.975, 12.02, -7.005], [-4.014, 4.008, -6.992], [0.008, 3.975, -6.972], [-0.02, 8.055, -6.934], [-6.008, 4.007, -5.681], [2.029, 4.02, -5.71], [2.028, 8.022, -5.705], [-2.005, 4.009, -5.7], [-2.037, 8.023, -5.692], [-2.006, 10.03, -4.14], [-6.018, 6.018, -4.14], [2.006, 6.018, -4.14], [-2.006, 2.006, -4.14], [-2.006, 6.018, -4.14], [0.0, 10.03, -2.588], [-4.012, 6.018, -2.588], [-4.012, 10.03, -2.588], [0.0, 2.006, -2.588], [0.0, 6.018, -2.588], [-4.012, 4.012, -1.294], [-4.012, 8.024, -1.294], [0.0, 0.0, -1.294], [0.0, 4.012, -1.294], [0.0, 8.024, -1.294], [-6.018, 4.012, 0.0], [2.006, 4.012, 0.0], [2.006, 8.024, 0.0], [-2.006, 4.012, 0.0], [-2.006, 8.024, 0.0], [-2.006, 10.03, 1.552], [-6.018, 6.018, 1.552], [2.006, 6.018, 1.552], [-2.006, 2.006, 1.552], [-2.006, 6.018, 1.552], [0.0, 10.03, 3.104], [-4.012, 6.018, 3.104], [-4.012, 10.03, 3.104], [0.0, 2.006, 3.104], [0.0, 6.018, 3.104], [-4.012, 4.012, 4.398], [-4.012, 8.024, 4.398], [0.0, 0.0, 4.398], [0.0, 4.012, 4.398], [0.0, 8.024, 4.398], [-6.022, 4.031, 5.691], [2.012, 4.019, 5.694], [2.009, 8.018, 5.722], [-2.011, 3.978, 5.686], [-2.003, 8.005, 5.684], [-2.012, 10.029, 7.206], [-2.023, 5.986, 7.22], [-6.013, 6.038, 7.254], [2.012, 6.005, 7.277], [-2.003, 2.002, 7.286], [-0.037, 5.975, 8.785], [-0.046, 10.032, 8.785], [-3.97, 10.001, 8.802], [0.027, 2.029, 8.831], [-4.0, 5.995, 8.82], [-0.072, 7.993, 10.052], [-7.963, 4.003, 10.096], [-3.991, 8.012, 10.116], [-4.0, 3.977, 10.128], [-0.017, 4.027, 10.145], [1.983, 8.042, 11.138], [-5.998, 3.962, 11.49], [-1.983, 8.003, 11.522], [-5.942, 7.882, 11.537], [-2.062, 4.149, 11.547], [1.445, 6.042, 12.099], [-3.644, 6.007, 12.84], [-1.828, 10.011, 13.221], [0.092, 4.007, 13.305], [-0.74, 6.998, 13.485], [2.302, 8.162, 13.556], [-6.69, 4.991, 13.57], [-2.731, 2.992, 13.578], [-4.821, 9.029, 13.591], [-4.59, 4.226, 14.82], [1.22, 5.983, 14.846], [0.12, 9.06, 14.832], [-5.552, 6.892, 14.848], [-2.904, 7.831, 14.862], [-1.961, 5.166, 14.901], [-3.71, 11.001, 14.915], [-0.658, 2.104, 14.934], [-1.771, 10.021, 16.355], [0.255, 4.056, 16.363], [-0.764, 7.077, 16.366], [-2.731, 2.988, 16.369], [-6.745, 4.98, 16.365], [-4.814, 9.026, 16.393], [2.239, 8.028, 16.41], [-3.774, 6.018, 16.483], [-3.766, 11.017, 17.832], [0.223, 9.054, 17.865], [-5.781, 7.003, 17.858], [-1.754, 5.037, 17.824], [1.212, 6.032, 17.864], [-2.785, 8.021, 17.861], [-0.711, 2.024, 17.841], [-4.744, 3.99, 17.843], [-3.76, 5.997, 19.381], [-6.762, 5.001, 19.323], [0.249, 4.034, 19.336], [-2.761, 3.046, 19.332], [-1.784, 10.038, 19.335], [-4.772, 9.03, 19.329], [2.255, 8.033, 19.306], [-0.771, 7.008, 19.338], [-2.742, 8.014, 20.816], [-5.781, 7.019, 20.778], [1.254, 6.021, 20.828], [-1.752, 4.968, 20.881], [-4.771, 3.981, 20.876], [-3.767, 11.044, 20.809], [-0.791, 2.052, 20.747], [0.238, 9.071, 20.735]]}, "structure_relaxed_in_r2scan": {"lattice_angstrom": [[4.012, 8.024, 0.0], [-8.024, 4.012, 0.0], [2.056, 1.934, 38.266]], "species": ["Ga", "Sc", "Sc", "Sc", "Ga", "Ga", "Ga", "Sc", "Cu", "Cu", "Cu", "Cu", "Cu", "Cu", "Cu", "Cu", "Ga", "Ga", "Ga", "Ga", "Sc", "Sc", "Sc", "Sc", "P", "P", "P", "P", "P", "In", "Sc", "In", "In", "In", "P", "P", "P", "P", "P", "Al", "Al", "Al", "Al", "Al", "P", "P", "P", "P", "P", "In", "In", "In", "In", "In", "P", "P", "P", "P", "P", "Al", "Al", "Al", "Al", "Al", "P", "P", "P", "P", "P", "In", "In", "In", "In", "In", "P", "P", "P", "P", "P", "Al", "Al", "Al", "Al", "Al", "P", "P", "P", "P", "P", "In", "In", "In", "In", "In", "P", "P", "P", "P", "P", "Al", "Al", "Al", "Al", "Al", "P", "P", "P", "P", "P", "Cu", "Sc", "Sc", "Sc", "Ga", "Sc", "Ga", "Ga", "Ga", "Cu", "Cu", "Cu", "Cu", "Cu", "Cu", "Cu", "Cu", "Ga", "Ga", "Sc", "Sc", "Sc", "Sc", "Ga", "Ga", "Cu", "Cu", "Cu", "Cu", "Cu", "Cu", "Cu", "Cu", "Sc", "Ga", "Sc", "Ga", "Sc", "Ga", "Sc", "Ga", "Cu", "Cu", "Cu", "Cu", "Cu", "Cu", "Cu", "Cu"], "cartesian_positions_angstrom": [[0.149, 6.153, -16.058], [1.214, 3.07, -16.039], [3.104, 7.124, -16.024], [-2.792, 5.158, -15.997], [-5.842, 4.068, -15.964], [-3.847, 8.096, -15.958], [-1.753, 2.064, -15.944], [-0.814, 9.01, -15.927], [-3.764, 3.099, -14.682], [1.977, 5.219, -14.617], [-2.865, 10.119, -14.57], [-0.732, 4.216, -14.583], [-4.871, 6.02, -14.497], [0.249, 0.993, -14.529], [-1.478, 6.911, -14.226], [1.026, 7.735, -14.184], [1.25, 3.062, -13.249], [-2.935, 5.105, -13.168], [3.312, 7.079, -13.11], [-0.907, 9.19, -13.06], [-3.976, 8.154, -13.0], [-1.874, 2.152, -12.948], [-5.687, 3.886, -12.897], [0.082, 5.619, -12.341], [0.338, 1.173, -12.068], [-1.925, 7.304, -11.818], [1.512, 7.854, -11.647], [-5.901, 8.192, -11.251], [-1.922, 4.06, -11.212], [-1.785, 10.658, -10.128], [-6.142, 5.933, -10.127], [-2.026, 1.853, -9.767], [2.075, 6.212, -9.685], [-2.105, 6.013, -9.578], [-3.807, 10.07, -8.4], [0.063, 1.986, -8.313], [-0.063, 9.996, -8.297], [-4.234, 6.009, -8.294], [0.009, 6.043, -8.205], [-4.022, 8.051, -7.052], [-3.974, 12.02, -7.007], [-4.011, 3.999, -7.001], [0.005, 3.982, -6.981], [-0.02, 8.047, -6.936], [-6.004, 4.008, -5.681], [2.018, 4.023, -5.705], [2.028, 8.023, -5.702], [-2.007, 4.012, -5.7], [-2.043, 8.024, -5.692], [-2.006, 10.03, -4.14], [-6.018, 6.018, -4.14], [2.006, 6.018, -4.14], [-2.006, 2.006, -4.14], [-2.006, 6.018, -4.14], [0.0, 10.03, -2.588], [-4.012, 6.018, -2.588], [-4.012, 10.03, -2.588], [0.0, 2.006, -2.588], [0.0, 6.018, -2.588], [-4.012, 4.012, -1.294], [-4.012, 8.024, -1.294], [0.0, 0.0, -1.294], [0.0, 4.012, -1.294], [0.0, 8.024, -1.294], [-6.018, 4.012, 0.0], [2.006, 4.012, 0.0], [2.006, 8.024, 0.0], [-2.006, 4.012, 0.0], [-2.006, 8.024, 0.0], [-2.006, 10.03, 1.552], [-6.018, 6.018, 1.552], [2.006, 6.018, 1.552], [-2.006, 2.006, 1.552], [-2.006, 6.018, 1.552], [0.0, 10.03, 3.104], [-4.012, 6.018, 3.104], [-4.012, 10.03, 3.104], [0.0, 2.006, 3.104], [0.0, 6.018, 3.104], [-4.012, 4.012, 4.398], [-4.012, 8.024, 4.398], [0.0, 0.0, 4.398], [0.0, 4.012, 4.398], [0.0, 8.024, 4.398], [-6.022, 4.03, 5.693], [2.011, 4.023, 5.697], [2.008, 8.016, 5.723], [-2.01, 3.984, 5.688], [-2.004, 8.008, 5.683], [-2.007, 10.027, 7.207], [-2.019, 5.99, 7.223], [-6.009, 6.039, 7.256], [2.013, 6.004, 7.292], [-2.001, 2.002, 7.286], [-0.04, 5.98, 8.795], [-0.04, 10.037, 8.79], [-3.962, 9.997, 8.81], [0.027, 2.03, 8.828], [-3.996, 6.002, 8.815], [-0.067, 8.007, 10.058], [-7.952, 4.001, 10.088], [-3.982, 8.008, 10.12], [-4.004, 3.988, 10.12], [-0.015, 4.022, 10.145], [1.997, 8.044, 11.131], [-5.992, 4.009, 11.49], [-1.974, 7.978, 11.534], [-5.942, 7.918, 11.524], [-2.074, 4.113, 11.542], [1.468, 6.062, 12.154], [-3.644, 5.969, 12.787], [-1.825, 10.026, 13.198], [0.108, 3.973, 13.294], [-0.726, 6.997, 13.487], [2.29, 8.202, 13.546], [-6.693, 4.953, 13.593], [-2.734, 2.981, 13.574], [-4.796, 9.038, 13.596], [-4.556, 4.271, 14.832], [1.234, 5.97, 14.829], [0.09, 9.062, 14.832], [-5.515, 6.867, 14.832], [-2.916, 7.8, 14.861], [-1.981, 5.185, 14.882], [-3.724, 11.004, 14.904], [-0.642, 2.106, 14.972], [-1.786, 10.003, 16.345], [0.241, 4.083, 16.356], [-0.768, 7.068, 16.357], [-2.731, 2.996, 16.344], [-6.722, 4.979, 16.352], [-4.816, 9.013, 16.376], [2.225, 8.029, 16.404], [-3.768, 6.024, 16.511], [-3.781, 11.022, 17.809], [0.216, 9.057, 17.855], [-5.786, 7.008, 17.86], [-1.754, 5.035, 17.828], [1.223, 6.043, 17.863], [-2.78, 8.024, 17.862], [-0.7, 2.033, 17.818], [-4.727, 3.983, 17.83], [-3.768, 5.994, 19.384], [-6.765, 5.001, 19.314], [0.252, 4.044, 19.334], [-2.766, 3.045, 19.324], [-1.789, 10.05, 19.322], [-4.785, 9.035, 19.321], [2.251, 8.054, 19.318], [-0.779, 7.007, 19.337], [-2.755, 8.031, 20.794], [-5.784, 7.008, 20.778], [1.248, 6.035, 20.818], [-1.755, 4.968, 20.874], [-4.786, 3.99, 20.876], [-3.783, 11.033, 20.788], [-0.79, 2.073, 20.732], [0.222, 9.07, 20.719]]}}], "notes_on_the_results": {"notes": ["in cells 1 and 2 the two interfaces together are rich in the semiconductor's anions, as the search could choose among a face's endings and add atoms; a real contact with fewer to draw on could have another barrier", "in all of its cells the two crystals have mixed, so the interface isn't abrupt: the barrier there is that of the mixed layer found, and not of the contact's own crystal and face, and the interface energy includes the heat of that reaction, as far as this thin cell and short search let it go", "the search could add or remove atoms at the chemical potentials given, as if from a reservoir, and the interface energy includes what that gained; had the two crystals been their only source, with pure elements left over or the alloy's proportions shifted, the same cells would give 0.66 J/m², or less if those elements reacted in turn", "along (001) this ordered alloy is a stack of pure planes, and the search tried only three of each face's four endings, so which parent compound's layer meets the contact, and a surplus of up to a plane, may come from that limit or from only a slight preference"]}, "run_times": ["structure search with the learned potential PET-MAD, 2 runs (158 to 191 atoms): 805 to 925 s each on 16 vCPUs (AMD EPYC, Intel Xeon).", "r²SCAN relaxation in our DFT code, 2 runs (158 to 191 atoms): 186 to 277 s each on 16 vCPUs (AMD EPYC).", "r²SCAN single point in our DFT code (191 atoms): 1,053 s on 16 vCPUs (AMD EPYC).", "r²SCAN single point in our DFT code (158 atoms): 208 s on 16 vCPUs (AMD EPYC)."]}